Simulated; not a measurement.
{"molecule": "TiCl3(NCO)", "what": "How trichloro(isocyanato)titanium ionises, takes up an electron and breaks into ions, in the gas", "formula": "CCl3NOTi", "ligands": {"NCO": "isocyanato"}, "about": "Each species is calculated as one molecule in vacuum, in its lowest form found. Molecules are chosen to fill series, and some have never been made.", "series": ["The ions of MCl3(NCO), in the gas", "The ions of Ti(NCO)X3, in the gas", "The ions of TiCl3X, in the gas", "The ions of TiCl₄₋ₙ(NCO)ₙ, in the gas", "Ions by the loss of Cl from MCl3(NCO), in the gas", "Ions by the loss of X from Ti(NCO)X3, in the gas", "Ions by the loss of Cl from TiCl3X, in the gas", "Ions by the loss of NCO from MCl3(NCO), in the gas", "Ions by the loss of NCO from Ti(NCO)X3, in the gas", "Ions by the loss of X from TiCl3X, in the gas"], "method": {"program": "PySCF 2.15.1, with density fitting. Our own code converges most of its orbitals, by direct minimisation, moves the atoms, and does some of its sums in a faster order.", "structures": "Relaxed in ωB97X-D3(BJ) and def2-TZVP (def2-SVP on C and H past 12 atoms), with core potentials beyond Kr, and with diffuse s and p functions for an anion. Differences of its forces gave the harmonic vibrations. Hirshfeld's charges and spins rest on spherical, spin-restricted Hartree–Fock atoms in their ground configurations, with fractional fillings.", "search": "A neutral's shapes, conformers and spins were searched with the learned potential OrbMol-v2, and then with DFT. Each ion was relaxed in its likely spins, first in def2-SVP, from the neutral's structure, from forms that the potential proposed and, with up to 8 atoms, from stretched and bent ones. It's the lowest form that any start reached, even if its bonds changed. Other isomers weren't searched for, and may lie lower.", "energies": "Differences of single points on those structures, with all electrons and scalar relativity (X2C), in x2c-TZVPPall with diffuse s, p and d functions (on H, x2c-TZVPall with a diffuse s). Each electronic state is the lowest found in ωB97X-D3(BJ), and the other methods start from it. Open shells are unrestricted, and so is a singlet where that was found to lower it. The main method is ωB97M-V, whose VV10 term is added after convergence, and B2GP-PLYP is a double hybrid. Each species has the spin that is lowest in ωB97M-V, unless all three other functionals put another lower. PBE0, and r²SCAN more so, tend to spread a hole or an extra electron too widely, which makes such ions too stable. An anion counts only if it holds its electron, in ωB97M-V and at its own structure, since the energy of one that doesn't depends on the basis.", "CCSD(T)": "On BHandHLYP's determinant of the same state, in x2c-QZVPPall with diffuse s to f functions (on H, x2c-TZVPPall with diffuse s and p). The empty orbitals are cut to the natural ones with fillings over about 10⁻⁴, and MP2 adds the rest. The valence is correlated, with the outer core of groups 1 to 12 and the filled d shell of groups 13 and 14. It isn't extrapolated to a complete basis.", "shared_terms": "Every method's value includes the same spin–orbit shift, from two-component X2C with Boettger's screening, in a split-valence basis, with 30% exact and 70% non-collinear Slater exchange, whose spin part is scaled where a transition metal's spin would otherwise change. In tests that scaling itself lowered a state by up to 0.14 eV (2% of an ionisation energy), and which states had it isn't recorded. The shift can also miss much of a degenerate level's lowering, which matters most in small radicals of heavy metals. Adiabatic values and thresholds are for 0 K, with the same unscaled zero-point energies. Vertical ones have none. An affinity is positive where the anion lies below the neutral.", "neutrals_whose_search_was_refined_in_PBE0-D3(BJ)_in_dft": ["TiCl3(NCO)", "TiCl3", "NCO"]}, "checks_against_measurements": ["On 24 measured vertical ionisation energies of transition metals' compounds (d⁰ and d¹⁰ halides and oxides, metallocenes and two carbonyls), ωB97M-V is off by a mean of 0.22 eV (2.3%), which passes the limit of 5% that was set beforehand, as do its trends. It had no case like this one, so this counts as unchecked.", "On 23 measured adiabatic ionisation energies of transition metals' compounds (small oxides, carbonyls, Cp compounds and three monofluorides), ωB97M-V is off by a mean of 0.22 eV (2.9%), which passes the limit of 5% that was set beforehand, as do its trends. It had no case like this one, so this counts as unchecked.", "On 36 measured adiabatic electron affinities of transition metals' compounds (mostly oxides and carbonyls, with only two halides), ωB97M-V is off by a mean of 0.20 eV (9.8%), which passes the limit of 12% that was set beforehand, as do its trends. It had no case like this one, so this counts as unchecked.", "On 14 measured vertical detachment energies (two thirds of them of metal halides' closed-shell anions), ωB97M-V is off by a mean of 0.13 eV (2.7%), but that is too few to judge. It gave no value for 1 more. Its mean signed error is -2.0%, and its largest is 0.22 eV. Its differences between related molecules are 17% off, and 5 of the 5 that are clearly not zero have the right sign. The other methods' mean errors are PBE0-D3(BJ) 11.1% on 14, r²SCAN-D4 15.0% on 14, B2GP-PLYP-D3(BJ) 5.4% on 14, CCSD(T) 1.2% on 14.", "On 16 measured thresholds of dissociative ionisation (of halomethanes, three hydrides and three carbonyls), ωB97M-V is off by a mean of 0.25 eV (2.1%), which passes the limit of 3% that was set beforehand, as do its trends. It had no case like this one, so this counts as unchecked.", "Vertical affinities and the other thresholds have no check of their own."], "check_of_the_search": "120 of these molecules, of up to 25 atoms, were drawn at random and calculated again from other starts, with twice the search. Of 63 main-group ones, 59 kept their ionisation energies and adiabatic affinity within 0.05 eV (about 0.5% of an ionisation energy), and in 1 a value changed by over 0.2 eV or only one search found the ion. Of 57 with a transition metal, 54 kept their ionisation energies and adiabatic affinity within 0.05 eV (about 0.5% of an ionisation energy), and in none a value changed by over 0.2 eV or only one search found the ion.", "check_in_a_second_code": "Psi4 1.11 repeated ωB97M-V's single points for 56 small molecules drawn at random, from its own first guess and with no search for the electronic state. Of 99 adiabatic ionisation energies and affinities, 88 agree within 0.02 eV (about 0.2% of an ionisation energy, or 1% of an affinity), and 9 differ by over 0.1 eV. In 8 of those Psi4's total energies are the higher, as they would be if it stopped in a higher state. The median difference is 0.3 meV. ", "doubts": ["Some of these results are doubtful; see the notes after them."], "ionisation": {"vertical_ionisation_energy": {"eV": {"ωB97M-V": 11.4, "PBE0-D3(BJ)": 11.1, "r²SCAN-D4": 10.82, "B2GP-PLYP-D3(BJ)": 11.46, "CCSD(T)": 11.4}, "agreement": "They agree on its sign, and span 0.64 eV (6% of ωB97M-V's).", "of_which_eV": {"spin–orbit": 0.0}}, "adiabatic_ionisation_energy": {"eV": {"ωB97M-V": 10.94, "PBE0-D3(BJ)": 10.87, "r²SCAN-D4": 10.74, "B2GP-PLYP-D3(BJ)": 11.01, "CCSD(T)": 10.97}, "agreement": "They agree on its sign, and span 0.27 eV (2% of ωB97M-V's).", "of_which_eV": {"zero-point": -0.04, "spin–orbit": 0.0}}, "the_ion's_relaxation_from_the_neutral's_structure_in_ωB97M-V_eV": -0.43, "the_orbital_that_is_emptied_in_ωB97M-V": {"percent_on": {"N 2p": 45, "Cl 3p": 26, "O 2p": 24}, "rms_radius_Å": 2.2, "without_that_electron_it_is_a": "doublet"}}, "attachment": {"vertical_electron_affinity": {"eV": {"ωB97M-V": 2.45, "PBE0-D3(BJ)": 2.27, "r²SCAN-D4": 1.88, "B2GP-PLYP-D3(BJ)": 2.07, "CCSD(T)": 2.19}, "agreement": "They agree on its sign, and span 0.57 eV (23% of ωB97M-V's).", "of_which_eV": {"spin–orbit": 0.0}}, "adiabatic_electron_affinity": {"eV": {"ωB97M-V": 3.11, "PBE0-D3(BJ)": 2.83, "r²SCAN-D4": 2.44, "B2GP-PLYP-D3(BJ)": 2.68, "CCSD(T)": 2.78}, "agreement": "They agree on its sign, and span 0.67 eV (22% of ωB97M-V's).", "of_which_eV": {"zero-point": 0.04, "spin–orbit": 0.0}}, "anion's_vertical_detachment_energy": {"eV": {"ωB97M-V": 3.65, "PBE0-D3(BJ)": 3.35, "r²SCAN-D4": 2.84, "B2GP-PLYP-D3(BJ)": 3.14, "CCSD(T)": 3.28}, "agreement": "They agree on its sign, and span 0.81 eV (22% of ωB97M-V's).", "of_which_eV": {"spin–orbit": 0.0}}, "the_ion's_relaxation_from_the_neutral's_structure_in_ωB97M-V_eV": -0.62, "the_extra_electron's_orbital_in_the_relaxed_anion_in_ωB97M-V": {"percent_on": {"Ti 3d": 72, "Cl 3p": 14, "beyond the free atoms' filled and partly filled shells": 8}, "rms_radius_Å": 1.4, "without_that_electron_it_is_a": "singlet"}}, "breaking": {"a_threshold_is": "The least energy that an electron has to bring, for two parts at rest in their lowest forms. An ion can appear later than that, since no barrier or rate of breaking is calculated, and attachment happens only at the molecule's resonances, which aren't calculated either. A negative threshold means that the step gives out energy. To break a bond into neutrals or an ion pair, an electron usually has to excite the molecule first, which can take several eV more than the energy given. Only the breaks that are listed were calculated, and another, such as one within a ligand or the loss of H2 or HX, may need less.", "breaks": [{"parts": [{"species": "TiCl2(NCO)", "name": "dichloro(isocyanato)titanium", "spins": {"TiCl2(NCO)": "doublet", "TiCl2(NCO)⁺": "singlet", "TiCl2(NCO)⁻": "triplet"}, "in_ωB97M-V_eV": {"adiabatic ionisation energy": 8.88, "adiabatic electron affinity": 2.2}}, {"species": "Cl", "name": "chlorine atom", "spins": {"Cl": "doublet", "Cl⁺": "triplet", "Cl⁻": "singlet"}, "in_ωB97M-V_eV": {"adiabatic ionisation energy": 12.99, "adiabatic electron affinity": 3.59}}], "thresholds": [{"bond dissociation energy at 0 K": "TiCl3(NCO) → TiCl2(NCO) + Cl", "eV": {"ωB97M-V": 3.68, "PBE0-D3(BJ)": 3.86, "r²SCAN-D4": 4.22, "B2GP-PLYP-D3(BJ)": 4.06, "CCSD(T)": 4.01}, "agreement": "They agree on its sign, and span 0.54 eV (15% of ωB97M-V's).", "of_which_eV": {"zero-point": -0.06, "spin–orbit": -0.04}}, {"dissociative ionisation": "e⁻ + TiCl3(NCO) → TiCl2(NCO)⁺ + Cl + 2 e⁻", "eV": {"ωB97M-V": 12.56, "PBE0-D3(BJ)": 12.55, "r²SCAN-D4": 12.6, "B2GP-PLYP-D3(BJ)": 12.54, "CCSD(T)": 12.59}, "agreement": "They agree on its sign, and span 0.06 eV (0% of ωB97M-V's).", "of_which_eV": {"zero-point": -0.03, "spin–orbit": -0.04}, "dissociation_energy_of_TiCl3(NCO)⁺_into_these_in_ωB97M-V_eV": 1.63}, {"dissociative ionisation": "e⁻ + TiCl3(NCO) → TiCl2(NCO) + Cl⁺ + 2 e⁻", "eV": {"ωB97M-V": 16.66, "PBE0-D3(BJ)": 16.84, "r²SCAN-D4": 17.25, "B2GP-PLYP-D3(BJ)": 16.94, "CCSD(T)": 16.91}, "agreement": "They agree on its sign, and span 0.59 eV (4% of ωB97M-V's).", "of_which_eV": {"zero-point": -0.06, "spin–orbit": -0.01}, "dissociation_energy_of_TiCl3(NCO)⁺_into_these_in_ωB97M-V_eV": 5.73}, {"dissociative attachment": "e⁻ + TiCl3(NCO) → TiCl2(NCO)⁻ + Cl", "eV": {"ωB97M-V": 1.48, "PBE0-D3(BJ)": 1.81, "r²SCAN-D4": 2.36, "B2GP-PLYP-D3(BJ)": 2.01, "CCSD(T)": 1.98}, "agreement": "They agree on its sign, and span 0.88 eV (59% of ωB97M-V's).", "of_which_eV": {"zero-point": -0.09, "spin–orbit": -0.04}, "dissociation_energy_of_TiCl3(NCO)⁻_into_these_in_ωB97M-V_eV": 4.59}, {"dissociative attachment": "e⁻ + TiCl3(NCO) → TiCl2(NCO) + Cl⁻", "eV": {"ωB97M-V": 0.09, "PBE0-D3(BJ)": 0.34, "r²SCAN-D4": 0.65, "B2GP-PLYP-D3(BJ)": 0.55, "CCSD(T)": 0.49}, "agreement": "They agree on its sign, and span 0.56 eV (622% of ωB97M-V's).", "of_which_eV": {"zero-point": -0.06, "spin–orbit": 0.0}, "dissociation_energy_of_TiCl3(NCO)⁻_into_these_in_ωB97M-V_eV": 3.2}, {"ion pair": "e⁻ + TiCl3(NCO) → TiCl2(NCO)⁺ + Cl⁻ + e⁻", "eV": {"ωB97M-V": 8.98, "PBE0-D3(BJ)": 9.03, "r²SCAN-D4": 9.03, "B2GP-PLYP-D3(BJ)": 9.04, "CCSD(T)": 9.07}, "agreement": "They agree on its sign, and span 0.09 eV (1% of ωB97M-V's).", "of_which_eV": {"zero-point": -0.03, "spin–orbit": 0.0}}]}, {"parts": [{"species": "TiCl3", "name": "titanium trichloride", "spins": {"TiCl3": "doublet", "TiCl3⁺": "singlet", "TiCl3⁻": "triplet"}, "in_ωB97M-V_eV": {"adiabatic ionisation energy": 9.18, "adiabatic electron affinity": 2.18}}, {"species": "NCO", "name": "the neutral radical of the isocyanato ligand", "spins": {"NCO": "doublet", "NCO⁺": "triplet", "NCO⁻": "singlet"}, "in_ωB97M-V_eV": {"adiabatic ionisation energy": 11.67, "adiabatic electron affinity": 3.48}}], "thresholds": [{"bond dissociation energy at 0 K": "TiCl3(NCO) → TiCl3 + NCO", "eV": {"ωB97M-V": 3.75, "PBE0-D3(BJ)": 3.97, "r²SCAN-D4": 4.22, "B2GP-PLYP-D3(BJ)": 4.31, "CCSD(T)": 4.2}, "agreement": "They agree on its sign, and span 0.56 eV (15% of ωB97M-V's).", "of_which_eV": {"zero-point": -0.11, "spin–orbit": 0.0}}, {"dissociative ionisation": "e⁻ + TiCl3(NCO) → TiCl3⁺ + NCO + 2 e⁻", "eV": {"ωB97M-V": 12.93, "PBE0-D3(BJ)": 12.95, "r²SCAN-D4": 12.89, "B2GP-PLYP-D3(BJ)": 13.06, "CCSD(T)": 13.05}, "agreement": "They agree on its sign, and span 0.17 eV (1% of ωB97M-V's).", "of_which_eV": {"zero-point": -0.08, "spin–orbit": 0.0}, "dissociation_energy_of_TiCl3(NCO)⁺_into_these_in_ωB97M-V_eV": 2.0}, {"dissociative ionisation": "e⁻ + TiCl3(NCO) → TiCl3 + NCO⁺ + 2 e⁻", "eV": {"ωB97M-V": 15.42, "PBE0-D3(BJ)": 15.7, "r²SCAN-D4": 15.95, "B2GP-PLYP-D3(BJ)": 16.02, "CCSD(T)": 15.88}, "agreement": "They agree on its sign, and span 0.60 eV (4% of ωB97M-V's).", "of_which_eV": {"zero-point": -0.14, "spin–orbit": 0.0}, "dissociation_energy_of_TiCl3(NCO)⁺_into_these_in_ωB97M-V_eV": 4.49}, {"dissociative attachment": "e⁻ + TiCl3(NCO) → TiCl3⁻ + NCO", "eV": {"ωB97M-V": 1.58, "PBE0-D3(BJ)": 1.94, "r²SCAN-D4": 2.39, "B2GP-PLYP-D3(BJ)": 2.31, "CCSD(T)": 2.24}, "agreement": "They agree on its sign, and span 0.81 eV (51% of ωB97M-V's).", "of_which_eV": {"zero-point": -0.13, "spin–orbit": 0.0}, "dissociation_energy_of_TiCl3(NCO)⁻_into_these_in_ωB97M-V_eV": 4.69}, {"dissociative attachment": "e⁻ + TiCl3(NCO) → TiCl3 + NCO⁻", "eV": {"ωB97M-V": 0.27, "PBE0-D3(BJ)": 0.56, "r²SCAN-D4": 0.87, "B2GP-PLYP-D3(BJ)": 0.71, "CCSD(T)": 0.62}, "agreement": "They agree on its sign, and span 0.60 eV (222% of ωB97M-V's).", "of_which_eV": {"zero-point": -0.09, "spin–orbit": 0.0}, "dissociation_energy_of_TiCl3(NCO)⁻_into_these_in_ωB97M-V_eV": 3.38}, {"ion pair": "e⁻ + TiCl3(NCO) → TiCl3⁺ + NCO⁻ + e⁻", "eV": {"ωB97M-V": 9.45, "PBE0-D3(BJ)": 9.54, "r²SCAN-D4": 9.54, "B2GP-PLYP-D3(BJ)": 9.47, "CCSD(T)": 9.47}, "agreement": "They agree on its sign, and span 0.09 eV (1% of ωB97M-V's).", "of_which_eV": {"zero-point": -0.06, "spin–orbit": 0.0}}]}], "notes": ["In ωB97M-V the lowest dissociative ionisation here is e⁻ + TiCl3(NCO) → TiCl2(NCO)⁺ + Cl + 2 e⁻, at 12.56 eV. It's the lowest in the other methods too.", "In ωB97M-V the lowest dissociative attachment here is e⁻ + TiCl3(NCO) → TiCl2(NCO) + Cl⁻, at 0.09 eV. It's the lowest in the other methods too."]}, "structures": [{"species": "TiCl3(NCO)", "spin": "singlet", "in_ωB97X-D3(BJ)": {"parts": [{"part": "Ti", "count": 1, "Hirshfeld_charge_e": 0.51}, {"part": "Cl", "count": 3, "distances_Å": {"Ti–Cl": 2.163}, "Hirshfeld_charge_e": -0.11}, {"part": "NCO", "count": 1, "distances_Å": {"Ti–N": 1.847}, "Hirshfeld_charge_e": -0.17}], "angles_degrees": {"Cl–Ti–Cl": [110], "Cl–Ti–N": [109]}, "zero_point_energy_eV": 0.489, "harmonic_wavenumbers_cm⁻¹": "12 24 120 121 131 183 184 404 522 522 538 648 649 1491 2338", "atoms_Å": "Ti 0.000 0.000 0.000; Cl -0.019 -1.751 -1.269; Cl -1.906 1.013 -0.121; Cl 0.388 -0.582 2.046; O 3.032 2.626 -1.291; C 2.200 1.901 -0.936; N 1.333 1.146 -0.566"}}, {"species": "TiCl3(NCO)⁺", "spin": "doublet", "⟨S²⟩_in_ωB97M-V": 0.77, "starts_relaxed": {"by the learned potential": 24, "by DFT": 9}, "in_ωB97X-D3(BJ)": {"parts": [{"part": "Ti", "count": 1, "Hirshfeld_charge_e": 0.57, "Hirshfeld_spin": -0.01}, {"part": "Cl", "count": 2, "distances_Å": {"Ti–Cl": 2.113}, "Hirshfeld_charge_e": 0.01, "Hirshfeld_spin": 0.01}, {"part": "Cl", "count": 1, "distances_Å": {"Ti–Cl": 2.119}, "Hirshfeld_charge_e": 0.03, "Hirshfeld_spin": 0.07}, {"part": "NCO", "count": 1, "distances_Å": {"Ti–N": 2.065}, "Hirshfeld_charge_e": 0.37, "Hirshfeld_spin": 0.92}], "angles_degrees": {"Cl–Ti–Cl": [113, 114], "Cl–Ti–N": [98, 109]}, "zero_point_energy_eV": 0.446, "harmonic_wavenumbers_cm⁻¹": "22 38 98 108 125 139 172 326 470 561 577 580 591 1385 1993", "atoms_Å": "Ti 0.000 0.000 0.000; Cl -1.072 -1.386 1.180; Cl -1.232 1.264 -1.172; Cl 1.580 -0.894 -1.081; O 1.629 3.248 2.550; C 1.220 2.381 1.912; N 0.784 1.457 1.235"}}, {"species": "TiCl3(NCO)⁻", "spin": "doublet", "⟨S²⟩_in_ωB97M-V": 0.75, "starts_relaxed": {"by the learned potential": 24, "by DFT": 8}, "in_ωB97X-D3(BJ)": {"parts": [{"part": "Ti", "count": 1, "Hirshfeld_charge_e": 0.36, "Hirshfeld_spin": 0.88}, {"part": "Cl", "count": 3, "distances_Å": {"Ti–Cl": 2.282}, "Hirshfeld_charge_e": -0.31, "Hirshfeld_spin": 0.03}, {"part": "NCO", "count": 1, "distances_Å": {"Ti–N": 1.976}, "Hirshfeld_charge_e": -0.43, "Hirshfeld_spin": 0.04}], "angles_degrees": {"Cl–Ti–Cl": [106, 112, 113], "Cl–Ti–N": [104, 111, 112]}, "zero_point_energy_eV": 0.451, "harmonic_wavenumbers_cm⁻¹": "18 33 57 100 109 137 163 331 402 410 442 649 664 1432 2321", "atoms_Å": "Ti 0.000 0.000 0.000; Cl -1.621 -1.587 0.245; Cl 1.236 -0.291 -1.894; Cl 1.294 -0.129 1.874; O -1.810 3.894 -0.671; C -1.311 2.842 -0.450; N -0.808 1.789 -0.220"}}], "notes_on_the_results": {"doubts": ["ωB97M-V is 0.66 eV from CCSD(T) for e⁻ + TiCl3(NCO) → TiCl3⁻ + NCO (and over 0.35 eV for the anion's vertical detachment energy and 4 more thresholds), so the main value is unsure.", "CCSD(T) is unsure, since its triples move it by 0.98 eV for e⁻ + TiCl3(NCO) → TiCl2(NCO)⁻ + Cl (and over 0.6 eV for the vertical electron affinity, the adiabatic electron affinity, the anion's vertical detachment energy and 6 more thresholds)."]}, "run_times": ["ωB97X-D3(BJ) relaxations of a neutral species, with its vibrations, and its single points in four functionals and with spin–orbit coupling, and its ions at that structure, its Hartree–Fock orbitals and its dipole in small fields, in PySCF (7 atoms): 762 s on 8 vCPUs (AMD EPYC).", "CCSD(T) in a quadruple-zeta basis, in PySCF, 6 runs (7 atoms): 486 to 3,543 s each on 32 vCPUs (AMD EPYC, Intel Xeon).", "search over the ions' shapes, conformers and spins, with the learned potential OrbMol-v2, 4 runs (3 to 7 atoms): 12 to 34 s each on 4 vCPUs (AMD EPYC).", "ωB97X-D3(BJ) relaxations of a cation, with its vibrations, and its single points in four functionals and with spin–orbit coupling, in PySCF (7 atoms): 1,105 s on 8 vCPUs (AMD EPYC).", "ωB97X-D3(BJ) relaxations of an anion, with its vibrations, and its single points in four functionals and with spin–orbit coupling, in PySCF (7 atoms): 1,490 s on 8 vCPUs (AMD EPYC).", "search over shapes, conformers and spins, with the learned potential OrbMol-v2 (6 atoms): 18 s on 4 vCPUs (AMD EPYC).", "ωB97X-D3(BJ) relaxations of a neutral species, with its vibrations, and its single points in four functionals and with spin–orbit coupling, and its ions at that structure, its Hartree–Fock orbitals and its dipole in small fields, in PySCF, 4 runs (1 to 6 atoms): 20 to 1,538 s each on 4 vCPUs (AMD EPYC).", "CCSD(T) in a quadruple-zeta basis, in PySCF, 12 runs (4 to 6 atoms): 82 to 2,284 s each on 16 vCPUs (AMD EPYC, Intel Xeon).", "ωB97X-D3(BJ) relaxations of a cation, with its vibrations, and its single points in four functionals and with spin–orbit coupling, in PySCF, 4 runs (1 to 6 atoms): 14 to 642 s each on 4 vCPUs (AMD EPYC).", "ωB97X-D3(BJ) relaxations of an anion, with its vibrations, and its single points in four functionals and with spin–orbit coupling, in PySCF, 4 runs (1 to 6 atoms): 13 to 2,260 s each on 4 vCPUs (AMD EPYC).", "CCSD(T) in a quadruple-zeta basis, in PySCF, 6 runs (1 to 3 atoms): 6 to 46 s each on 4 vCPUs (AMD EPYC)."]}